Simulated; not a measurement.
{"material": "amorphous Si₈₆Ge₁₄ oxide", "nominal_atomic_percent": {"Ge": 4.67, "O": 66.67, "Si": 28.67}, "how_its_cells_were_made": "The learned potential PET-MAD-S 1.6 cooled 6 melts of about 100 atoms (starting temperature 4200 to 4500 K) at 92 to 99 K/ps, with its pressure corrected to DFT's, to 45% of their starting temperature, and then to 300 K in a few ps. VASP, in r²SCAN+rVV10 without spin, then relaxed each glass's atoms and volume at 0 K. Springs kept the hot anions from pairing. So fast a quench leaves more disorder than a real glass has, and the composition may really crystallise or unmix.", "cell": "Number 6 of 6. One cell's values scatter about the glass's.", "atoms_in_the_cell": {"Ge": 5, "O": 66, "Si": 28}, "structure": {"method": "A learned potential's quench, last relaxed in r²SCAN+rVV10 by our DFT code.", "cubic_cell_side_angstrom": 11.183, "positions_angstrom": {"Ge": [[2.19, 6.86, 1.36], [3.32, 1.2, 0.32], [10.27, 7.53, 4.78], [1.24, 4.73, 10.68], [8.46, 1.41, 1.26]], "O": [[2.13, 7.49, 3.04], [6.41, 6.62, 2.06], [8.69, 6.45, 8.91], [10.38, 9.8, 0.31], [1.43, 8.38, 0.77], [8.18, 4.51, 10.71], [10.08, 6.78, 3.22], [1.02, 9.41, 9.54], [1.08, 4.68, 6.35], [4.71, 2.49, 4.87], [1.56, 0.97, 0.67], [1.32, 3.49, 0.8], [2.96, 10.93, 8.79], [10.11, 6.18, 5.83], [2.84, 9.64, 4.52], [9.71, 4.59, 1.82], [8.31, 9.7, 9.76], [3.0, 2.14, 7.65], [10.89, 1.81, 7.0], [5.01, 11.05, 4.07], [0.44, 4.61, 3.81], [0.06, 6.27, 8.19], [4.67, 6.73, 7.57], [10.55, 7.61, 10.28], [5.47, 8.66, 0.75], [9.92, 8.49, 7.73], [6.36, 1.97, 3.07], [0.1, 2.06, 2.67], [8.94, 8.56, 5.25], [0.58, 8.39, 4.97], [5.19, 4.53, 6.33], [5.6, 4.18, 1.46], [9.94, 2.39, 0.47], [6.88, 0.22, 8.14], [8.15, 11.01, 0.75], [4.12, 0.08, 6.41], [1.39, 2.41, 5.07], [4.86, 8.86, 5.93], [8.87, 10.78, 6.61], [8.3, 2.16, 7.16], [3.65, 2.23, 10.16], [2.28, 6.08, 10.82], [10.68, 4.73, 10.45], [6.71, 6.71, 10.63], [3.45, 8.69, 10.16], [8.1, 8.4, 0.9], [4.07, 4.36, 8.67], [5.28, 5.03, 3.81], [8.9, 1.22, 2.92], [6.84, 0.93, 5.48], [4.29, 1.94, 1.56], [9.67, 2.78, 4.91], [2.8, 8.6, 7.64], [0.71, 5.86, 1.53], [5.69, 9.66, 9.54], [7.35, 8.91, 7.5], [2.92, 7.19, 5.52], [2.99, 4.4, 4.64], [9.84, 4.18, 7.29], [3.82, 6.14, 1.71], [4.13, 10.86, 0.25], [1.63, 3.73, 9.29], [7.06, 2.25, 0.7], [1.6, 0.15, 6.57], [6.54, 5.08, 8.59], [10.88, 0.5, 4.68]], "Si": [[7.69, 0.71, 6.83], [7.53, 5.67, 9.71], [10.84, 5.47, 2.66], [3.85, 7.8, 6.69], [6.69, 7.59, 0.81], [1.47, 4.02, 4.93], [7.04, 9.91, 8.76], [5.19, 5.54, 2.26], [2.54, 9.37, 9.02], [2.95, 0.55, 7.39], [4.55, 4.11, 4.92], [0.54, 2.16, 1.15], [9.57, 4.16, 0.25], [10.08, 7.25, 8.78], [4.21, 10.17, 5.19], [3.08, 3.13, 8.94], [5.77, 2.6, 1.68], [10.17, 1.67, 3.8], [9.65, 2.76, 6.57], [8.79, 9.15, 6.76], [10.91, 5.33, 6.92], [8.77, 9.66, 0.13], [5.71, 1.31, 4.4], [0.63, 1.18, 5.84], [5.13, 5.19, 7.8], [2.11, 8.16, 4.46], [4.69, 9.49, 10.8], [0.33, 8.78, 10.87]]}}, "density": {"method": "The volume that VASP's r²SCAN+rVV10 gave after the learned potential's quench.", "known_error": "It was 4% from the measured density (root mean square) in 45 oxide glasses and dense films.", "g_per_cm3": 2.62}, "thermal_conductivity": {"method": "Calculated by the harmonic theory of Allen and Feldman, in r²SCAN+rVV10 without spin, by our plane-wave PAW DFT code. That relaxed the cell's atoms again at its volume, to 0.003 eV/Å, and found its force constants by perturbation theory, at 500 eV and Γ. They were interpolated to 4×4×4 wavevectors, with the long-ranged forces of the Born charges. A mode's diffusivity sums its couplings to the others by the heat flux, and we gave that sum's delta function a Gaussian's standard deviation of 1.5 meV, which is four spacings of the lower half of the modes. The modes have Bose–Einstein statistics, and the structure is frozen at every temperature. Anharmonicity, the long free paths of sound waves, any electrons' heat and a film's interfaces are left out.", "known_error": "It usually reads low, and it failed its check on films. For about 55 bulk oxide glasses at room temperature, it gave a median 0.8 of the measured value, and 0.65 to 1.1 for eight in ten. About a quarter of those were measured as diffusivities, which we multiplied by our own heat capacities. For 19 oxide and nitride films the median was 0.8 too, but that range was 0.5 to 1.6, and it predicted the changes between one laboratory's films no better than assuming none. In–Zn and In–Ga–Zn oxides read 0.45 to 0.75, and no oxide of Hf or Zr could be checked. Other temperatures are nearly unchecked, and the cold values can be much lower still, as Si₃N₄'s was at 100 K.", "at_300_k_w_per_m_k": 0.855, "along_x_y_and_z_at_300_k_w_per_m_k": [0.848, 0.913, 0.803], "by_temperature_w_per_m_k": {"100 K": 0.444, "150 K": 0.607, "200 K": 0.717, "250 K": 0.796, "300 K": 0.855, "400 K": 0.937, "500 K": 0.989, "600 K": 1.02}}, "dielectric_response": {"method": "Perturbation theory in r²SCAN+rVV10 by our DFT code, on a shifted 2×2×2 mesh, with the ions' part from the harmonic modes at Γ. One soft mode can dominate that part in a cell.", "known_error": "These weren't themselves checked against measurements. In 356 oxide cells both constants were a median 2% above those of a method in VASP, whose static constant erred by about 25% against measured oxides. That one was 1.6 to 1.8 times too high for five of nine films with much La or Zr, and only 0.4 to 0.6 of the four highest measured constants, those of Nb₂O₅, SrTa₂O₆, LaLuO₃ and a bismuth borate.", "electronic_dielectric_constant": 2.32, "static_dielectric_constant": 4.54, "mean_born_charges_e": {"Ge": 3.36, "O": -1.63, "Si": 3.23}}, "run_times": ["r²SCAN+rVV10 relaxation, perturbation theory with a field and Allen–Feldman sums in our DFT code (99 atoms): 479 s on 16 vCPUs (AMD EPYC)."]}